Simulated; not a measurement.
{"formula": "DyMoB4", "space_group": "Pbam", "property": "Bader charges", "method": {"name": "r²SCAN, with Bader's analysis of the density", "program": "our DFT code", "known_error": "In our tests on ten compounds of lanthanides with 4f in the core, our DFT code's charge on the lanthanide was 0.03 to 0.08 e higher than VASP's, and no other element's differed by more."}, "notes": ["Sites are numbered by element in the order of the structure's list, and are given only where an element's atoms differ by 0.05 e or more.", "A Bader charge is not an oxidation state: in a salt it's usually smaller, and in an alloy it also counts how the atoms share the space.", "Our own script averages the atoms' charges, and gives any maximum of the density on a bond between two like atoms of a non-metal or metalloid to those atoms.", "The remaining notes are on the crystal's structure and ground state.", "Dy is calculated as trivalent, with its 4f electrons held in the core, so their moment and levels are left out. Its PAW file is pslibrary's, regenerated with an added f projector that was set by agreement with VASP.", "In an intermetallic compound, boride, carbide or silicide of a transition metal, the gap in r²SCAN can be too wide as well as too narrow."], "values": {"mean_charges_e": {"Dy": 1.67, "Mo": 0.75, "B": -0.61}, "charges_of_unlike_sites_e": {"B1": -0.59, "B2": -0.65, "B3": -0.56, "B4": -0.62}, "mean_basin_volumes_Å3": {"Dy": 13.8, "Mo": 13.1, "B": 9.1}}, "structure": {"cell": {"a": 6.015, "b": 11.622, "c": 3.62}, "sites": [["Dy", "4g", 0.1272, 0.1495, 0], ["Mo", "4g", 0.1287, 0.4169, 0], ["B", "4h", 0.0241, 0.6934, 0.5], ["B", "4h", 0.1139, 0.5474, 0.5], ["B", "4h", 0.1337, 0.9681, 0.5], ["B", "4h", 0.2139, 0.814, 0.5]], "relaxed_in": "r²SCAN", "starting_structure": "a calculated one from the Materials Project"}, "ground_state": {"method": "r²SCAN", "program": "our DFT code", "energy_above_hull_meV_per_atom": 0, "magnetic_order_without_4f_moments": "none"}, "run_times": {"this_property": ["Our DFT code, r²SCAN single point with Bader charges (24 atoms, 162 k-points): 20 s on 16 vCPUs (AMD EPYC)."]}}